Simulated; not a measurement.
{"formula": "CdZn4Se5", "space_group": "R3m", "property": "barrier to an atom's migration", "of": {"atom": "Se", "mechanism": "interstitial", "path": "the easiest that leads in all three directions"}, "method": {"name": "r²SCAN in a supercell, on paths from nudged elastic bands in the learned potential PET-MAD", "program": "The DFT code, with UPET 0.3.1 and ASE 3.30 for the paths", "known_error": "For insulators' own interstitials we have compared only four barriers with measurements, and plain r²SCAN was 0.2 to 0.4 eV too low for F in three fluorites, and 0.06 for Ag in AgBr."}, "notes": ["The barrier is the least energy, above the lowest form of one isolated interstitial, at which the hops that were found join into one network in three directions. The energy to make the interstitial, its binding to other defects, and zero-point motion are left out.", "The supercell has 70 atoms and repeats every 10.7 Å, with the crystal's lattice held. The supercell is neutral, but its interstitial may pass charge to the crystal's bands, and a real one may be charged.", "The potential's own figures, the hops' lengths and the size corrections come from structures that the learned potential PET-MAD relaxed and DFT didn't. The potential was trained on r²SCAN.", "Each energy has its own size correction, for the strain between the defect and its periodic copies, which the potential finds in a cell of 280 atoms.", "The limiting hop is that of DFT's path, and needn't be the one that sets the potential's own barrier.", "For such a defect a potential can be much farther from DFT than for a simple ion in a salt.", "An element's sites are numbered in the order in which the structure lists them.", "The search follows a limited number of forms and hops, and can miss a lower path.", "Fixed settings of the search for hops, unless a run says otherwise: BFGS relaxes the defect's forms to 0.015 eV/Å or for 150 steps, whichever comes first. Each hop is first relaxed halfway along, in up to 5 of the roomiest ways past the atoms in between. Only hops that may bear on a barrier, and a few more, get a band, by one of those ways. Another way gets one only if its middle lies below that band's top, so a lower way can be missed. A band starts with 5 to 9 images between its ends, and has springs of 1 eV/Å² and the improved tangent. FIRE moves it to 0.3 eV/Å or for 25 steps, and then, with its top image climbing and looser limits for the others, to 0.04 eV/Å or for 80 steps. A band that passes a resting place is split there. A top image that hasn't settled is then moved on its own, by BFGS. A hop is given up if its ends relax to other places, if over 0.12 eV/Å is left on its top image, or if an atom jumps over 2.2 Å between images. In a larger cell BFGS relaxes each form and saddle to 0.01 eV/Å or for 110 steps, with a saddle kept from moving along its unstable mode, or along its band if none is found. It counts as lost there if its fastest atom's distance to one of its 4 nearest neighbours changes by over 0.3 Å. Any band still running 120 minutes into the search is stopped, and so is any relaxation at 180 minutes.", "Fixed settings of the denser bands in PET-MAD: up to 12 hops that still have no saddle, and may decide the easiest path or the barrier that was asked for, get such bands from two starts, and keep the lower. Those have 7 to 35 images between their ends, whatever number the run has set, and springs of 5 eV/Å². FIRE moves them whole for up to 250 steps, and only then do their top images climb, by BFGS. They are given up 220 minutes into the search, and in this potential the search's other two limits on time are 180 minutes longer than usual.", "Fixed settings of DFT's correction of a hop: it takes up to 10 quasi-Newton steps, which start from the potential's force constants and move no atom over 0.2 Å. They end once the next is predicted to change the energy by under 0.02 eV, or 0.06 after the last that is allowed, and that change is added. A saddle whose first forces reach 0.15 eV/Å (rms) is also tested by a step off it, if any step is left.", "The remaining notes are on the crystal's structure and ground state.", "The gap in r²SCAN is typically 20 to 30% too narrow, by our tests."], "caution": "The crystal's structure or ground state is in some doubt; see the notes after the results.", "values": {"barrier_in_all_three_directions_eV": 0.64, "hops_calculated_in_DFT": [{"between": "form C and form D", "atoms_move_by_Å": [1.63, 1.36, 1.13], "saddle_above_the_lowest_form_eV": 0.53}, {"between": "form B and form E", "atoms_move_in_step": false, "atoms_move_by_Å": [3.29, 1.81, 1.22], "saddle_above_the_lowest_form_eV": 0.53}, {"between": "form E and form H", "atoms_move_by_Å": [2.88, 1.25, 1.22], "saddle_above_the_lowest_form_eV": 0.59}, {"between": "form D and form H", "atoms_move_by_Å": [1.87, 1.36, 1.2], "saddle_above_the_lowest_form_eV": 0.61}, {"between": "form B and form C", "atoms_move_by_Å": [1.42, 1.22], "saddle_above_the_lowest_form_eV": 0.64}], "energy_above_the_lowest_form_eV": {"form A": 0.0, "form H": 0.51}, "neighbours_of_the_atom_that_moves_farthest": {"at_the_limiting_saddle": "2 Cd at 2.50 to 2.90 Å, 1 more Cd at 2.94 Å and 2 Zn at 3.56 Å", "nearest_other_atom_there": "Se at 2.55 Å", "nearest_Cd_there_had_they_not_moved": "1.68 to 2.89 Å"}, "size_correction_in_the_barrier_eV": 0.08, "by_the_learned_potential_alone": {"barrier_in_all_three_directions_eV": 0.7, "energies_along_the_limiting_hop_without_size_correction_eV": [0.21, 0.26, 0.45, 0.52, 0.49, 0.39, 0.29], "limiting_hop_bows_by_Å": 0.1}}, "structure": {"cell": {"a": 4.061, "c": 50.14}, "sites": [["Cd", "3a", 0, 0, 0], ["Zn", "3a", 0, 0, 0.1979], ["Zn", "3a", 0, 0, 0.4018], ["Zn", "3a", 0, 0, 0.5958], ["Zn", "3a", 0, 0, 0.7998], ["Se", "3a", 0, 0, 0.0526], ["Se", "3a", 0, 0, 0.2468], ["Se", "3a", 0, 0, 0.4507], ["Se", "3a", 0, 0, 0.6445], ["Se", "3a", 0, 0, 0.8487]], "relaxed_in": "r²SCAN", "starting_structure": "a calculated one from the Alexandria database"}, "ground_state": {"method": "r²SCAN", "program": "dft", "energy_above_hull_meV_per_atom": 17, "magnetic_order": "none"}, "notes_on_the_results": {"notes": ["As the potential relaxes it, without DFT, the interstitial can rest in several forms. Form A is a pair of Se atoms 2.37 Å apart, in place of one on a site of Se1. Form B, which is 0.26 eV higher, is at (0.33, 0.16, 0.02), with 1 Cd at 2.55 Å, 2 more Cd at 3.13 Å, 2 Zn at 3.18 Å, 1 Se at 2.38 Å and 1 more Se at 3.01 Å. Form C, which is 0.36 eV higher, is a pair of Se atoms 2.40 Å apart, in place of one on a site of Se4. Form D, which is 0.42 eV higher, is a pair of Se atoms 2.35 Å apart, in place of one on a site of Se2. Form E, which is 0.48 eV higher, is a pair of Se atoms 2.39 Å apart, in place of one on a site of Se3. Form H, which is 0.53 eV higher, is a pair of Se atoms 2.33 Å apart, in place of one on a site of Se5. Form F is 0.48 eV higher and G is 0.49 eV higher.", "For the other form and 2 of the other saddles, DFT's energy is that of a structure which the potential relaxed and DFT didn't, since DFT's forces on it were already small.", "The interstitial and the saddle were both started with a spin, and ended with none.", "On the potential's interstitial and saddle, r²SCAN found forces of 0.06 eV/Å (rms). Relaxing them in r²SCAN moved atoms by up to 0.12 Å. That took 1 step for the interstitial and 1 step for the saddle.", "Of 40 candidate hops, the potential has a finished band for 26. The search dropped 14 of the 40 beforehand, for lying over about 5 eV halfway or for sliding to another resting place. With no correction for the cell's size, it has the limiting hop's top at 0.52 eV. The lowest hops that this calculation left to the potential are one from form A to form A, in which 2 atoms move, but not in step, by 1.72 and 0.77 Å, with its top at 0.12 eV; one from form A to form A, in which 3 atoms move together, by 1.84, 1.36 and 1.23 Å, at 0.28 eV; one from form B to form B, of 1.98 Å along a, at 0.30 eV.", "The easiest path, which crosses the crystal in the ab plane, takes 0.23 eV, by a calculation that rests partly on structures which only the potential relaxed.", "In the supercell the potential has 0.28 eV for the saddle that limits its own easiest path, and on the same structures, with no atom moved, a second potential, PET-OMat, has 0.21 eV.", "The remaining notes are on the crystal's structure and ground state.", "Another structure of this formula, one from the Materials Project in space group I-4m2, lies 8 meV per atom below the crystal."]}, "run_times": {"this_property": ["The learned potential PET-MAD, relaxations and nudged elastic bands for an interstitial's hops, then single points of the smaller cell in PET-OMat (71 atoms, at least 26 paths, minima and saddles relaxed again with 281 atoms): 35 min on 16 vCPUs (AMD EPYC).", "The learned potential PET-MAD, finite-difference Hessian to precondition DFT's steps, 7 runs (71 atoms): 43 to 71 s each on 4 vCPUs (AMD EPYC), summing to 7.6 min.", "r²SCAN single point, 11 runs (71 atoms, 1 k-point, spin-polarised): 25 to 41 s each on 16 vCPUs (AMD EPYC), summing to 5.9 min.", "Together these used 11 vCPU-hours."]}}